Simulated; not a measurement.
{"formula": "Tl2PtF5", "space_group": "Immm", "property": "relaxed structure and formation energy", "method": {"name": "r²SCAN", "program": "dft", "known_error": "On oxides and halides in our tests, it missed measured formation enthalpies by 0.07 eV per atom and volumes by 1% on average. Its competing phases and elements may have used any of our builds. Put on one zero, their energies agreed within 0.13 meV per atom in nine of ten, but about one magnetic run in fifty ended in another state."}, "notes": ["A learned potential took the relaxation's first steps, and DFT finished it. No distortion of lower symmetry was looked for, except any that an order of spins or orbitals brings, so the crystal may be unstable against one.", "The hull is built from a list of measured and predicted phases of these elements, in the same method. Most of those were relaxed by a learned potential and then loosely by DFT, which in a few left the potential's cell as it was.", "In our tests the cohesive energies of 22 transition metals missed by 0.4 eV per atom on average, and a compound carries its elements' errors in proportion.", "Without spin–orbit coupling, which lowers free atoms of Tl, Pb, Bi and Po, the cohesive energy is too high.", "A label such as F1 counts that element's sites, in the structure's order.", "The formation energy is relative to hcp Tl, fcc Pt and F₂ molecules.", "Our list of phases has no other structure of this formula, so none was compared.", "The calculation leaves out spin–orbit coupling, which is strong on Pt, and can change or remove the moments, and with them the order and any gap.", "r²SCAN can choose the wrong magnetic order, or give one to a crystal that really has none."], "caution": "Some of these results are doubtful; see the notes after them.", "values": {"formation_energy_eV_per_atom": -1.709, "energy_above_hull_meV_per_atom": 99, "cohesive_energy_eV_per_atom": 3.49, "band_gap_eV": 1.15, "gap_is_direct": true, "least_direct_gap_eV": 1.15, "density_g_per_cm3": 7.86, "volume_Å3_per_atom": 18.45, "magnetic_order": "antiferromagnetic", "kind_of_order_is_decided_in_this_method": true, "net_moment_μB_per_formula_unit": 0.0, "dimensions_of_bonding": 3, "is_polar": false, "nearest_neighbours_Å": {"Pt–F": 1.98, "Tl–F": 2.74}, "neighbours": {"Tl": "6 F (2 at 2.74 and 4 at 2.78 Å) and 1 Tl at 3.43 Å", "Pt": "6 F (4 at 1.98 and 2 at 2.25 Å)", "F1": "2 Pt at 2.25 Å (180° apart)", "F2": "1 Pt at 1.98 Å and 3 Tl (1 at 2.74 and 2 at 2.78 Å)"}, "shortest_distances_of_other_pairs_Å": {"Tl–Pt": 3.82}, "lowest_mixture_of_other_formulas": [{"formula": "Tl2PtF6", "space_group": "P-3m1", "share_of_atoms": 0.703, "formation_energy_eV_per_atom": -1.858, "structure_is_from": "OQMD"}, {"formula": "Tl3F5", "space_group": "Pnma", "share_of_atoms": 0.25, "formation_energy_eV_per_atom": -2.007, "structure_is_from": "Alexandria"}, {"formula": "Pt", "share_of_atoms": 0.047}], "energy_above_that_mixture_meV_per_atom": 99}, "structure": {"cell": {"a": 4.503, "b": 5.923, "c": 11.07}, "sites": [["Tl", "4i", 0, 0, 0.3453], ["Pt", "2a", 0, 0, 0], ["F", "2b", 0, 0.5, 0.5], ["F", "8l", 0, 0.2296, 0.1303]], "relaxed_in": "r²SCAN", "before_relaxation": {"source": "a calculated one from the Alexandria database", "space_group": "Immm", "cell": {"a": 4.53, "b": 6.094, "c": 11.326}, "sites": [["Tl", "4i", 0, 0, 0.3437], ["Pt", "2a", 0, 0, 0], ["F", "2b", 0, 0.5, 0.5], ["F", "8l", 0, 0.2269, 0.1289]]}}, "notes_on_the_results": {"notes": ["Through its 6 F, Tl shares edges with 6 Tl and 1 Pt, and corners with 4 Pt. Through its 6 F, Pt shares edges with 2 Tl, and corners with 8 Tl and 2 Pt (Pt–F–Pt 180°).", "Its gap is called direct or indirect in the zone of the magnetic cell, which is twice as large as the crystal's primitive cell and folds its bands. The calculation leaves out spin–orbit coupling, which may narrow its gap. In our tests on 202 insulators with thallium, it took 0.15 eV off the gap in the median, and up to 1.0.", "Its bands and formation energy have no values with spin–orbit coupling, since the further runs for that didn't find the crystal's gap again, even without the coupling. In r²SCAN their gaps are 0.82 eV with it and 0.99 eV without it, on their own k-mesh.", "Without a U, the gap in r²SCAN of a compound with moments on an open d shell can be several times too narrow."]}, "run_times": {"relaxation_and_ground_state": ["The learned potential PET-MAD, first guess at the structure, which DFT may not use (8 atoms): 19 s on 4 vCPUs (AMD EPYC).", "r²SCAN single point, 7 runs: from 7 s (8 atoms, 120 k-points, light settings) to 14 s (16 atoms, 60 k-points, spin-polarised, light settings) on 4 vCPUs (Intel Xeon), summing to 68 s.", "r²SCAN single point, 3 runs (16 atoms, 64 k-points, spin-polarised, light settings): 4 to 5 s each on 16 vCPUs (Intel Xeon), summing to 14 s.", "r²SCAN relaxation, 6 runs: from 8 s (8 atoms, 648 k-points, 4 steps) to 22 s (8 atoms, 256 k-points, spin-polarised, 8 steps) on 16 vCPUs (Intel Xeon), summing to 79 s.", "r²SCAN single point with band energies, 2 runs (16 atoms, 128 k-points, spin-polarised): 18 s (bands at 79 k-points) and 67 s (bands at 85 k-points) on 16 vCPUs (Intel Xeon).", "r²SCAN single point with band energies (16 atoms, 3×3×3 k-mesh, bands at 11 k-points, spin-polarised): 13 s on 4 vCPUs (Intel Xeon).", "r²SCAN+SOC single point with band energies, 2 runs (16 atoms, 3×3×3 k-mesh): 22 s (bands at 11 k-points) and 32 s (with a search for the band edges over many further k-points) on 16 vCPUs (Intel Xeon).", "Together these used 69 vCPU-minutes."]}}